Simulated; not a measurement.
{"formula": "La2CuN", "space_group": "Cmcm", "property": "orbital make-up of the electronic states", "method": {"name": "r²SCAN, with Löwdin's projections of the states", "program": "our DFT code", "known_error": "In our tests on 61 crystals, our DFT code and VASP agreed within 0.05 eV on a centre and 1 point on a share nine times in ten, but another choice of orbitals often changes a share by 10 to 60% of itself, and typically moves a centre by 0.1 eV, or by 0.3 for an early metal's d and 0.7 for a metal's p."}, "notes": ["Our DFT code projects the states on free atoms' orbitals, made orthogonal by Löwdin's method, and our own script averages over energy, so counts and shares are approximate.", "A shell's centre is the mean energy of the middle 80% of its filled states, over all its element's atoms, and its marks are the means around their 10% and 90% points. Its count includes its share of the bonds, so a formally empty shell has one too.", "What a shell has below the lowest energy that is counted, as in the 2s bands of N, O and F, is left out, so its count can be short.", "Energies are from the Fermi level, and states are counted down to −12 eV. A shell may have gaps between its marks, so its centre is a mean and needn't be a level. Weight in a distant band can pull a mark far out, and the centre too.", "Densities of states are of both spins, and are converged to about 5%, except beside narrow peaks and in dips. Those at the Fermi level are averaged over about 0.1 eV, so beside a steep edge they take in its tail.", "The rest of the states lies in shells that aren't named, such as most elements' outer s, or in no orbital, as between the atoms. Most metals' empty p shells aren't projected on, so their neighbours' counts and shares take in part of that weight.", "The d shell of La is wide enough to take in part of the neighbours' states, so its weight in the filled states and at the Fermi level can be too high.", "The f shell of La is empty in the free atom, so its count is mixed in from other states, and its weight in the filled states and at the Fermi level depends much on the projection."], "values": {"filled_shells": {"La 5d": {"electrons_per_atom": 1.9, "centre_eV": -2.2, "lower_mark_eV": -3.9, "upper_mark_eV": -0.3}, "La 4f": {"electrons_per_atom": 0.2, "centre_eV": -2.13, "lower_mark_eV": -3.5, "upper_mark_eV": -0.2}, "Cu 3d": {"electrons_per_atom": 9.7, "centre_eV": -3.1, "lower_mark_eV": -3.6, "upper_mark_eV": -2.6}, "N 2p": {"electrons_per_atom": 3.9, "centre_eV": -2.97, "lower_mark_eV": -3.8, "upper_mark_eV": -2.0}}, "states_at_the_fermi_level_per_eV_per_atom": 0.48, "mean_states_per_eV_per_atom_in_ranges_from_the_fermi_level": {"−1.5 to 0 eV": 0.35, "−0.3 to 0 eV": 0.52, "0 to 0.3 eV": 0.6, "0 to 1.5 eV": 0.73}, "shares_at_the_fermi_level_percent": {"La 5d": 67, "La 4f": 8, "N 2p": 4, "Cu 3d": 3, "the rest": 18}, "states_at_the_fermi_level_per_eV_per_atom_of_its_element": {"La 5d": 0.64, "La 4f": 0.077, "Cu 3d": 0.051, "N 2p": 0.072}}, "structure": {"cell": {"a": 3.723, "b": 17.886, "c": 5.148}, "sites": [["La", "4c", 0, 0.0934, 0.25], ["La", "4c", 0, 0.2969, 0.25], ["Cu", "4c", 0, 0.4661, 0.25], ["N", "4c", 0, 0.6936, 0.25]], "relaxed_in": "r²SCAN", "starting_structure": "a calculated one from the Open Quantum Materials Database"}, "ground_state": {"method": "r²SCAN", "program": "our DFT code", "energy_above_hull_meV_per_atom": 73, "magnetic_order": "none"}, "notes_on_the_results": {"notes": ["Within 1.5 eV of the Fermi level the density of states, per eV and atom and averaged over about 0.1 eV, is highest (1.16) at the upper end of that range. Within 1.5 eV of the Fermi level it is lowest (0.074) at −1.20 eV."]}, "run_times": {"this_property": ["Our DFT code, r²SCAN single point with density of states (8 atoms, 700 k-points, 4,212-point k-mesh for the density of states): 88 s on 16 vCPUs (Intel Xeon)."]}}